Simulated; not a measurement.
{"material": "IrGa on diamond(001)", "family": "contacts to diamond", "design": {"semiconductor": "diamond", "face": "(001)", "contact": "IrGa", "termination": null}, "name": "IrGa on diamond(001)", "semiconductor": "diamond", "semiconductor_face": "(001)", "contact": "IrGa", "contact_structure": "relaxed from COD 1523837", "contact_space_group": "Pm-3m", "spin": "none, so any magnetic order is left out", "terminating_element": null, "segregated_element": null, "method": "Periodic cells of alternating semiconductor and contact, each with two interfaces and its own orientation of the contact, which takes the strain. The learned potential PET-MAD chose each cell's endings and arrangement. Our DFT code then relaxed all but the semiconductor's middle in r²SCAN (PAW, 480 eV). A barrier joins r²SCAN's Fermi level to the bulk's HSE06 band edges through the electrostatic potential in that middle, with spin–orbit coupling in the valence edge. It and the interface energy are means of the cell's two interfaces. The interface energy is against the bulk semiconductor and the strained contact, whose strain energy is the learned potential's, at the chemical potentials given, and against the pure element for any added atoms. A relaxation has settled once its forces are under 0.12 eV/Å and the next step promises under 0.03 eV, or once they are under 0.35 eV/Å and two steps have gained under 0.03 eV.", "check_against_measurements": {"summary": "This method failed its comparison with measurements on such contacts. Against published hole barriers of 38 contacts on bare or terminated diamond, it was 0.62 eV off (root mean square), and 0.31 eV too high on average. The difference between two contacts or terminations was 0.66 eV off, which ties with the 0.67 eV of predicting none. Compounds and interface energies are unchecked. That comparison came before terminated faces were made to keep their order, and a rerun of most of those cases was no better. The calculated gap is 5.30 eV, against a measured 5.47 (as quoted by Baumann and Nemanich, Journal of Applied Physics 83, 2072, 1998). So these values are this method's, and aren't known to be a real contact's.", "properties": {}}, "notes": ["every interface is clean and at 0 K; the search lets the outer 3 to 4 Å of each crystal mix, which for a reactive metal can take up most or all of the contact, as that may be only 11 Å thick", "the search is short and can miss the lowest arrangement, and the barriers have no image lowering or band bending", "the k-mesh is shifted to leave out the zone's centre, so states at a band's very edge aren't sampled; a negative barrier means that the Fermi level lies in the band, and its size is rough", "VASP supplied the band edges' small steps from the k-mesh to the true extrema, and the spin–orbit shift"], "electron_barrier_eV": 4.67, "hole_barrier_eV": 0.63, "hse06_band_gap_eV": 5.3, "interface_energy_J_per_m2": 3.68, "values_are": "means over the cells", "cells_without_a_result": 0, "barrier_standard_error_eV": 0.1, "barrier_standard_error_is": "from the 0.14 eV by which such a contact's cells usually scatter", "chemical_potentials_against_the_elements_eV": {"C": 0.0, "Ir": -0.43, "Ga": -0.43}, "cells": [{"contact_face": "(110)", "contact_strains_percent": [1.9, -3.9], "area_angstrom2": 38.0, "formula": "C132Ga21Ir21", "electron_barrier_eV": 4.67, "hole_barrier_eV": 0.62, "interface_energy_J_per_m2": 3.59, "k_mesh": [6, 4, 1], "largest_force_eV_per_angstrom": 0.211, "relaxation_settled": true, "thickest_mixed_layer_angstrom": 0.0, "contact_atoms": 42, "contact_atoms_over_3.6_angstrom_from_the_semiconductors": 30, "structure_from_the_learned_potential": {"lattice_angstrom": [[5.035, 0.0, 0.0], [0.0, 7.553, 0.0], [0.837, 3.771, 35.549]], "species": ["Ga", "Ga", "Ga", "Ir", "Ir", "Ir", "Ir", "Ir", "Ga", "Ir", "Ga", "Ga", "C", "C", "C", "C", "C", "C", "C", "C", "C", "C", "C", "C", "C", "C", "C", "C", "C", "C", "C", "C", "C", "C", "C", "C", "C", "C", "C", "C", "C", "C", "C", "C", "C", "C", "C", "C", "C", "C", "C", "C", "C", "C", "C", "C", "C", "C", "C", "C", "C", "C", "C", "C", "C", "C", "C", "C", "C", "C", "C", "C", "C", "C", "C", "C", "C", "C", "C", "C", "C", "C", "C", "C", "C", "C", "C", "C", "C", "C", "C", "C", "C", "C", "C", "C", "C", "C", "C", "C", "C", "C", "C", "C", "C", "C", "C", "C", "C", "C", "C", "C", "C", "C", "C", "C", "C", "C", "C", "C", "C", "C", "C", "C", "C", "C", "C", "C", "C", "C", "C", "C", "C", "C", "C", "C", "C", "C", "C", "C", "C", "C", "C", "C", "Ga", "Ga", "Ir", "Ga", "Ir", "Ir", "Ir", "Ir", "Ir", "Ga", "Ga", "Ga", "Ir", "Ga", "Ir", "Ga", "Ir", "Ga", "Ir", "Ga", "Ir", "Ga", "Ir", "Ga", "Ir", "Ga", "Ir", "Ga", "Ir", "Ga"], "cartesian_positions_angstrom": [[4.224, 7.539, -12.998], [0.801, 5.053, -13.001], [2.512, 2.517, -12.923], [5.028, 2.524, -13.1], [1.687, 7.562, -13.044], [3.339, 5.032, -13.05], [3.474, 1.15, -10.908], [1.551, 3.88, -10.914], [2.509, 6.29, -10.832], [5.026, 6.294, -10.783], [0.98, 1.316, -10.773], [4.04, 3.716, -10.768], [4.197, 1.264, -8.853], [0.847, 3.774, -8.855], [0.783, 1.264, -8.78], [4.262, 3.778, -8.779], [4.278, 6.281, -8.775], [0.763, 6.31, -8.777], [1.169, 2.516, -8.021], [3.857, 0.007, -8.032], [1.178, 5.034, -8.032], [3.869, 2.524, -8.025], [1.166, 0.016, -8.02], [3.87, 5.022, -8.017], [2.518, 7.553, -7.213], [2.521, 2.518, -7.211], [2.519, 5.029, -7.209], [-0.001, 2.517, -7.02], [5.027, 0.004, -7.02], [0.01, 5.033, -7.017], [2.526, 1.259, -6.281], [2.519, 6.293, -6.282], [2.514, 3.771, -6.278], [5.036, 1.259, -6.172], [5.043, 3.774, -6.172], [5.036, 6.295, -6.171], [3.768, 1.263, -5.331], [1.276, 1.255, -5.34], [3.766, 3.774, -5.343], [1.272, 6.294, -5.335], [1.274, 3.773, -5.33], [3.765, 6.294, -5.333], [1.276, 0.0, -4.447], [1.271, 2.512, -4.448], [3.764, 2.522, -4.446], [3.761, 5.031, -4.451], [1.273, 5.034, -4.447], [3.762, 0.001, -4.446], [2.518, 0.0, -3.561], [2.518, 2.518, -3.561], [2.518, 5.036, -3.561], [0.0, 0.0, -3.561], [0.0, 2.518, -3.561], [0.0, 5.036, -3.561], [2.518, 1.259, -2.67], [2.518, 3.777, -2.67], [2.518, 6.294, -2.67], [0.0, 1.259, -2.67], [0.0, 3.777, -2.67], [5.036, 6.294, -2.67], [3.777, 6.294, -1.78], [3.777, 1.259, -1.78], [3.777, 3.777, -1.78], [1.259, 6.294, -1.78], [1.259, 1.259, -1.78], [1.259, 3.777, -1.78], [3.777, 7.553, -0.89], [3.777, 2.518, -0.89], [3.777, 5.036, -0.89], [1.259, 7.553, -0.89], [1.259, 2.518, -0.89], [1.259, 5.036, -0.89], [0.0, 5.036, 0.0], [0.0, 0.0, 0.0], [0.0, 2.518, 0.0], [2.518, 5.036, 0.0], [2.518, 0.0, 0.0], [2.518, 2.518, 0.0], [0.0, 6.294, 0.89], [0.0, 1.259, 0.89], [0.0, 3.777, 0.89], [2.518, 6.294, 0.89], [2.518, 1.259, 0.89], [2.518, 3.777, 0.89], [1.259, 3.777, 1.78], [1.259, 6.294, 1.78], [1.259, 1.259, 1.78], [3.777, 3.777, 1.78], [3.777, 6.294, 1.78], [3.777, 1.259, 1.78], [1.259, 5.036, 2.67], [1.259, 7.553, 2.67], [1.259, 2.518, 2.67], [3.777, 5.036, 2.67], [3.777, 7.553, 2.67], [3.777, 2.518, 2.67], [2.518, 2.518, 3.561], [2.518, 5.036, 3.561], [2.518, 0.0, 3.561], [5.036, 2.518, 3.561], [5.036, 5.036, 3.561], [5.036, 0.0, 3.561], [5.037, 3.775, 4.438], [0.002, 1.26, 4.443], [0.001, 6.294, 4.442], [2.519, 1.259, 4.45], [2.52, 6.296, 4.449], [2.518, 3.776, 4.451], [1.243, 3.777, 5.339], [3.793, 3.781, 5.334], [1.248, 1.259, 5.34], [3.792, 1.257, 5.337], [1.247, 6.292, 5.334], [3.792, 6.292, 5.338], [3.795, 5.034, 6.226], [1.241, 5.037, 6.223], [1.244, -0.005, 6.226], [1.237, 2.517, 6.223], [3.792, 0.0, 6.225], [3.792, 2.519, 6.222], [2.518, 5.032, 7.054], [2.52, 0.005, 7.059], [2.513, 2.519, 7.051], [5.036, 5.037, 7.172], [5.032, 2.517, 7.167], [-0.001, 7.547, 7.171], [2.53, 6.291, 7.895], [2.506, 1.268, 7.902], [2.517, 3.774, 7.903], [0.004, 3.774, 8.094], [0.007, 6.292, 8.102], [-0.008, 1.258, 8.092], [1.364, 6.28, 8.902], [3.678, 1.273, 8.905], [3.684, 3.772, 8.908], [1.352, 3.779, 8.909], [3.692, 6.291, 8.913], [1.336, 1.263, 8.915], [1.76, 7.542, 9.659], [1.739, 5.032, 9.661], [3.279, 0.012, 9.661], [3.291, 2.517, 9.661], [3.358, 5.034, 9.736], [1.674, 2.519, 9.74], [1.527, 4.974, 11.652], [3.498, 2.57, 11.653], [2.514, 7.557, 11.671], [-0.003, 7.552, 11.716], [4.07, 5.141, 11.794], [0.955, 2.413, 11.797], [0.827, 6.291, 13.931], [4.204, 1.264, 13.929], [2.515, 3.781, 13.983], [-0.003, 3.776, 13.81], [3.325, 6.309, 13.886], [1.707, 1.246, 13.888], [4.201, 5.038, 16.082], [1.676, 5.031, 16.061], [0.826, 2.516, 16.08], [3.351, 2.522, 16.061], [2.516, 7.553, 16.075], [-0.002, 7.554, 16.058], [2.506, 3.774, 18.22], [-0.01, 3.779, 18.219], [4.192, 1.259, 18.216], [1.675, 1.258, 18.218], [0.842, 6.296, 18.213], [3.359, 6.291, 18.218], [0.833, 2.517, 20.36], [3.351, 2.515, 20.377], [2.52, 7.553, 20.353], [-0.005, 7.548, 20.371], [4.183, 5.032, 20.353], [1.672, 5.037, 20.377]]}, "structure_relaxed_in_r2scan": {"lattice_angstrom": [[5.035, 0.0, 0.0], [0.0, 7.553, 0.0], [0.851, 3.786, 35.586]], "species": ["Ga", "Ga", "Ga", "Ir", "Ir", "Ir", "Ir", "Ir", "Ga", "Ir", "Ga", "Ga", "C", "C", "C", "C", "C", "C", "C", "C", "C", "C", "C", "C", "C", "C", "C", "C", "C", "C", "C", "C", "C", "C", "C", "C", "C", "C", "C", "C", "C", "C", "C", "C", "C", "C", "C", "C", "C", "C", "C", "C", "C", "C", "C", "C", "C", "C", "C", "C", "C", "C", "C", "C", "C", "C", "C", "C", "C", "C", "C", "C", "C", "C", "C", "C", "C", "C", "C", "C", "C", "C", "C", "C", "C", "C", "C", "C", "C", "C", "C", "C", "C", "C", "C", "C", "C", "C", "C", "C", "C", "C", "C", "C", "C", "C", "C", "C", "C", "C", "C", "C", "C", "C", "C", "C", "C", "C", "C", "C", "C", "C", "C", "C", "C", "C", "C", "C", "C", "C", "C", "C", "C", "C", "C", "C", "C", "C", "C", "C", "C", "C", "C", "C", "Ga", "Ga", "Ir", "Ga", "Ir", "Ir", "Ir", "Ir", "Ir", "Ga", "Ga", "Ga", "Ir", "Ga", "Ir", "Ga", "Ir", "Ga", "Ir", "Ga", "Ir", "Ga", "Ir", "Ga", "Ir", "Ga", "Ir", "Ga", "Ir", "Ga"], "cartesian_positions_angstrom": [[4.212, 7.535, -12.999], [0.809, 5.05, -13.002], [2.511, 2.517, -12.926], [5.028, 2.514, -13.102], [1.68, 7.569, -13.067], [3.342, 5.016, -13.067], [3.449, 1.159, -10.92], [1.566, 3.873, -10.926], [2.509, 6.289, -10.777], [5.027, 6.294, -10.832], [0.956, 1.298, -10.761], [4.058, 3.738, -10.755], [4.194, 1.268, -8.862], [0.843, 3.771, -8.858], [0.796, 1.261, -8.793], [4.24, 3.772, -8.79], [4.281, 6.286, -8.785], [0.755, 6.306, -8.786], [1.175, 2.515, -8.031], [3.852, 0.011, -8.041], [1.184, 5.03, -8.038], [3.857, 2.518, -8.03], [1.163, 0.015, -8.025], [3.874, 5.021, -8.025], [2.513, 7.551, -7.222], [2.516, 2.521, -7.221], [2.525, 5.034, -7.22], [-0.002, 2.518, -7.03], [5.025, 0.008, -7.022], [0.011, 5.026, -7.02], [2.521, 1.262, -6.295], [2.518, 6.294, -6.292], [2.513, 3.774, -6.288], [5.032, 1.262, -6.176], [5.035, 3.773, -6.173], [5.039, 6.294, -6.18], [3.761, 1.258, -5.339], [1.275, 1.258, -5.346], [3.759, 3.779, -5.34], [1.275, 6.294, -5.34], [1.271, 3.775, -5.336], [3.765, 6.292, -5.346], [1.274, 0.002, -4.453], [1.274, 2.514, -4.451], [3.762, 2.518, -4.452], [3.762, 5.037, -4.45], [1.273, 5.036, -4.45], [3.762, -0.004, -4.452], [2.518, 0.0, -3.561], [2.518, 2.518, -3.561], [2.518, 5.036, -3.561], [0.0, 0.0, -3.561], [0.0, 2.518, -3.561], [0.0, 5.036, -3.561], [2.518, 1.259, -2.67], [2.518, 3.777, -2.67], [2.518, 6.294, -2.67], [0.0, 1.259, -2.67], [0.0, 3.777, -2.67], [5.036, 6.294, -2.67], [3.777, 6.294, -1.78], [3.777, 1.259, -1.78], [3.777, 3.777, -1.78], [1.259, 6.294, -1.78], [1.259, 1.259, -1.78], [1.259, 3.777, -1.78], [3.777, 7.553, -0.89], [3.777, 2.518, -0.89], [3.777, 5.036, -0.89], [1.259, 7.553, -0.89], [1.259, 2.518, -0.89], [1.259, 5.036, -0.89], [0.0, 5.036, 0.0], [0.0, 0.0, 0.0], [0.0, 2.518, 0.0], [2.518, 5.036, 0.0], [2.518, 0.0, 0.0], [2.518, 2.518, 0.0], [0.0, 6.294, 0.89], [0.0, 1.259, 0.89], [0.0, 3.777, 0.89], [2.518, 6.294, 0.89], [2.518, 1.259, 0.89], [2.518, 3.777, 0.89], [1.259, 3.777, 1.78], [1.259, 6.294, 1.78], [1.259, 1.259, 1.78], [3.777, 3.777, 1.78], [3.777, 6.294, 1.78], [3.777, 1.259, 1.78], [1.259, 5.036, 2.67], [1.259, 7.553, 2.67], [1.259, 2.518, 2.67], [3.777, 5.036, 2.67], [3.777, 7.553, 2.67], [3.777, 2.518, 2.67], [2.518, 2.518, 3.561], [2.518, 5.036, 3.561], [2.518, 0.0, 3.561], [5.036, 2.518, 3.561], [5.036, 5.036, 3.561], [5.036, 0.0, 3.561], [5.036, 3.777, 4.444], [0.001, 1.259, 4.446], [-0.0, 6.294, 4.446], [2.513, 1.259, 4.459], [2.517, 6.295, 4.458], [2.512, 3.776, 4.457], [1.24, 3.778, 5.344], [3.791, 3.776, 5.337], [1.241, 1.257, 5.348], [3.791, 1.262, 5.34], [1.242, 6.294, 5.344], [3.791, 6.293, 5.342], [3.793, 5.032, 6.229], [1.24, 5.037, 6.234], [1.242, -0.003, 6.237], [1.244, 2.52, 6.233], [3.79, 0.002, 6.228], [3.793, 2.52, 6.23], [2.52, 5.033, 7.063], [2.518, -0.002, 7.069], [2.518, 2.519, 7.067], [5.032, 5.035, 7.184], [5.036, 2.518, 7.182], [-0.005, 7.552, 7.182], [2.526, 6.285, 7.913], [2.506, 1.264, 7.914], [2.516, 3.778, 7.92], [-0.004, 3.776, 8.11], [0.007, 6.296, 8.116], [-0.006, 1.256, 8.114], [1.356, 6.278, 8.92], [3.68, 1.273, 8.916], [3.692, 3.774, 8.922], [1.337, 3.776, 8.92], [3.7, 6.29, 8.93], [1.334, 1.265, 8.932], [1.763, 7.542, 9.678], [1.723, 5.028, 9.681], [3.273, 0.012, 9.678], [3.314, 2.52, 9.683], [3.36, 5.03, 9.749], [1.676, 2.524, 9.75], [1.557, 4.997, 11.649], [3.489, 2.558, 11.648], [2.522, 7.554, 11.723], [0.004, 7.558, 11.667], [4.1, 5.136, 11.811], [0.946, 2.421, 11.815], [0.833, 6.279, 13.958], [4.206, 1.279, 13.958], [2.521, 3.78, 13.992], [0.003, 3.778, 13.816], [3.337, 6.313, 13.89], [1.704, 1.245, 13.891], [4.203, 5.033, 16.106], [1.681, 5.038, 16.066], [0.836, 2.526, 16.107], [3.36, 2.522, 16.065], [2.521, 7.557, 16.101], [0.003, 7.557, 16.057], [2.518, 3.78, 18.239], [0.001, 3.784, 18.24], [4.2, 1.264, 18.238], [1.682, 1.264, 18.238], [0.845, 6.301, 18.237], [3.362, 6.297, 18.236], [0.843, 2.524, 20.376], [3.361, 2.524, 20.42], [2.527, 7.555, 20.369], [0.004, 7.559, 20.411], [4.196, 5.048, 20.37], [1.682, 5.043, 20.411]]}}, {"contact_face": "(110)", "contact_strains_percent": [4.2, -6.1], "area_angstrom2": 50.7, "formula": "C176Ga28Ir28", "electron_barrier_eV": 4.67, "hole_barrier_eV": 0.63, "interface_energy_J_per_m2": 3.77, "k_mesh": [6, 4, 1], "largest_force_eV_per_angstrom": 0.301, "relaxation_settled": true, "thickest_mixed_layer_angstrom": 0.0, "contact_atoms": 56, "contact_atoms_over_3.6_angstrom_from_the_semiconductors": 40, "structure_from_the_learned_potential": {"lattice_angstrom": [[-5.035, 0.0, 0.0], [-2.518, -10.071, 0.0], [-1.253, -1.279, 35.549]], "species": ["Ga", "Ga", "Ga", "Ga", "Ir", "Ir", "Ir", "Ir", "Ir", "Ir", "Ga", "Ga", "Ir", "Ir", "Ga", "Ga", "C", "C", "C", "C", "C", "C", "C", "C", "C", "C", "C", "C", "C", "C", "C", "C", "C", "C", "C", "C", "C", "C", "C", "C", "C", "C", "C", "C", "C", "C", "C", "C", "C", "C", "C", "C", "C", "C", "C", "C", "C", "C", "C", "C", "C", "C", "C", "C", "C", "C", "C", "C", "C", "C", "C", "C", "C", "C", "C", "C", "C", "C", "C", "C", "C", "C", "C", "C", "C", "C", "C", "C", "C", "C", "C", "C", "C", "C", "C", "C", "C", "C", "C", "C", "C", "C", "C", "C", "C", "C", "C", "C", "C", "C", "C", "C", "C", "C", "C", "C", "C", "C", "C", "C", "C", "C", "C", "C", "C", "C", "C", "C", "C", "C", "C", "C", "C", "C", "C", "C", "C", "C", "C", "C", "C", "C", "C", "C", "C", "C", "C", "C", "C", "C", "C", "C", "C", "C", "C", "C", "C", "C", "C", "C", "C", "C", "C", "C", "C", "C", "C", "C", "C", "C", "C", "C", "C", "C", "C", "C", "C", "C", "C", "C", "C", "C", "C", "C", "C", "C", "C", "C", "C", "C", "C", "C", "Ga", "Ga", "Ir", "Ir", "Ga", "Ga", "Ir", "Ir", "Ir", "Ir", "Ir", "Ir", "Ga", "Ga", "Ga", "Ga", "Ir", "Ga", "Ir", "Ga", "Ir", "Ga", "Ir", "Ga", "Ir", "Ga", "Ir", "Ga", "Ir", "Ga", "Ir", "Ga", "Ir", "Ga", "Ir", "Ga", "Ir", "Ga", "Ir", "Ga"], "cartesian_positions_angstrom": [[-3.11, -0.017, -13.034], [-4.46, -5.01, -13.033], [-1.264, -2.517, -12.979], [-2.534, -7.553, -12.928], [-5.056, -7.539, -13.133], [-3.78, -2.519, -13.066], [-1.911, -5.035, -13.054], [-3.142, -10.064, -13.046], [-6.413, -8.917, -10.957], [-3.666, -6.191, -10.966], [-2.8, -3.827, -10.85], [-4.775, -1.207, -10.854], [-5.325, -3.688, -10.793], [-2.254, -1.34, -10.786], [-6.211, -6.339, -10.74], [-3.874, -8.767, -10.744], [-5.84, -8.806, -8.866], [-4.224, -6.298, -8.875], [-4.286, -3.755, -8.803], [-3.268, -1.282, -8.802], [-5.836, -6.281, -8.784], [-1.728, -1.268, -8.776], [-5.828, -3.762, -8.777], [-4.224, -8.816, -8.787], [-6.196, -10.065, -8.049], [-3.868, -5.042, -8.051], [-3.773, -2.52, -8.04], [-6.198, -7.545, -8.029], [-6.204, -5.035, -8.01], [-3.862, -7.553, -8.037], [-3.856, -10.066, -8.018], [-1.256, -2.513, -8.007], [-2.509, -10.06, -7.208], [-2.516, -7.553, -7.221], [-2.519, -5.046, -7.21], [-5.029, -2.428, -7.108], [-2.519, -2.61, -7.109], [-5.033, -10.068, -7.03], [-5.024, -5.028, -7.029], [-5.027, -7.548, -7.031], [-2.514, -6.302, -6.295], [-2.516, -8.802, -6.293], [-5.028, -1.221, -6.238], [-2.518, -3.815, -6.238], [-2.517, -1.28, -6.217], [-5.03, -3.751, -6.213], [-5.031, -6.29, -6.179], [-5.03, -8.807, -6.175], [-1.254, -1.254, -5.338], [-6.306, -8.804, -5.341], [-3.759, -8.811, -5.334], [-3.758, -6.296, -5.343], [-3.772, -1.256, -5.334], [-6.304, -6.297, -5.343], [-1.258, -3.778, -5.337], [-3.774, -3.778, -5.336], [-1.254, 0.001, -4.446], [-3.765, -7.55, -4.45], [-1.26, -2.515, -4.45], [-3.776, -2.518, -4.447], [-6.3, -10.064, -4.45], [-6.306, -7.55, -4.448], [-1.263, -5.04, -4.453], [-3.772, -5.036, -4.451], [-5.036, -10.071, -3.561], [-5.036, -7.553, -3.561], [-5.036, -5.036, -3.561], [-2.518, -10.071, -3.561], [-2.518, -7.553, -3.561], [-2.518, -5.036, -3.561], [-2.518, -2.518, -3.561], [-5.036, -2.518, -3.561], [-5.036, -8.812, -2.67], [-5.036, -6.294, -2.67], [-5.036, -3.777, -2.67], [-2.518, -8.812, -2.67], [-2.518, -6.294, -2.67], [-2.518, -3.777, -2.67], [-2.518, -1.259, -2.67], [-5.036, -1.259, -2.67], [-1.259, -1.259, -1.78], [-3.777, -8.812, -1.78], [-3.777, -6.294, -1.78], [-3.777, -1.259, -1.78], [-6.294, -8.812, -1.78], [-6.294, -6.294, -1.78], [-1.259, -3.777, -1.78], [-3.777, -3.777, -1.78], [-3.777, -10.071, -0.89], [-3.777, -7.553, -0.89], [-3.777, -5.036, -0.89], [-3.777, 0.0, -0.89], [-6.294, -7.553, -0.89], [-6.294, -5.036, -0.89], [-1.259, -2.518, -0.89], [-3.777, -2.518, -0.89], [-5.036, -2.518, 0.0], [-2.518, -10.071, 0.0], [-2.518, -7.553, 0.0], [-2.518, -2.518, 0.0], [-5.036, -10.071, 0.0], [-5.036, -7.553, 0.0], [-5.036, -5.036, 0.0], [-2.518, -5.036, 0.0], [-5.036, -1.259, 0.89], [-2.518, -8.812, 0.89], [-2.518, -6.294, 0.89], [-2.518, -1.259, 0.89], [-5.036, -8.812, 0.89], [-5.036, -6.294, 0.89], [-5.036, -3.777, 0.89], [-2.518, -3.777, 0.89], [-3.777, -3.777, 1.78], [-3.777, -1.259, 1.78], [-6.294, -8.812, 1.78], [-1.259, -3.777, 1.78], [-1.259, -1.259, 1.78], [-3.777, -8.812, 1.78], [-3.777, -6.294, 1.78], [-6.294, -6.294, 1.78], [-3.777, -2.518, 2.67], [-6.294, -10.071, 2.67], [-6.294, -7.553, 2.67], [-1.259, -2.518, 2.67], [-3.777, -10.071, 2.67], [-3.777, -7.553, 2.67], [-3.777, -5.036, 2.67], [-1.259, -5.036, 2.67], [-2.518, -5.036, 3.561], [-2.518, -2.518, 3.561], [-5.036, -10.071, 3.561], [-5.036, -5.036, 3.561], [-5.036, -2.518, 3.561], [-2.518, -10.071, 3.561], [-2.518, -7.553, 3.561], [-5.036, -7.553, 3.561], [-2.515, -3.778, 4.449], [-2.52, -6.298, 4.45], [-2.513, -1.255, 4.452], [-5.032, -1.263, 4.453], [-5.033, -8.811, 4.45], [-5.039, -3.774, 4.453], [-2.514, -8.814, 4.453], [-5.032, -6.285, 4.453], [-1.27, -3.77, 5.34], [-3.768, -1.266, 5.341], [-3.767, -3.784, 5.338], [-1.259, -1.259, 5.345], [-6.298, -6.296, 5.337], [-6.291, -8.811, 5.337], [-3.772, -6.294, 5.342], [-3.774, -8.814, 5.344], [-3.776, -0.003, 6.223], [-6.305, -5.028, 6.222], [-3.761, -5.038, 6.236], [-3.771, -10.073, 6.233], [-1.263, -2.518, 6.239], [-3.754, -2.526, 6.228], [-6.294, -7.551, 6.227], [-3.776, -7.55, 6.232], [-5.04, -5.035, 7.058], [-5.02, -2.518, 7.062], [-2.509, -10.052, 7.103], [-5.039, -7.57, 7.097], [-2.52, -0.041, 7.123], [-2.515, -7.519, 7.128], [-2.508, -5.031, 7.175], [-2.518, -2.526, 7.176], [-5.027, -1.263, 7.917], [-5.033, -3.778, 7.919], [-5.043, -6.292, 7.913], [-2.516, -8.724, 7.997], [-5.032, -8.905, 7.997], [-2.516, -6.286, 8.094], [-2.511, -1.262, 8.104], [-2.522, -3.782, 8.104], [-3.774, -8.81, 8.906], [-1.163, -1.27, 8.91], [-3.868, -6.287, 8.903], [-6.293, -8.816, 8.927], [-1.171, -3.784, 8.921], [-3.868, -3.78, 8.924], [-3.865, -1.268, 8.938], [-6.201, -6.291, 8.935], [-3.301, -10.063, 9.667], [-4.248, -7.558, 9.67], [-0.793, -2.52, 9.675], [-4.236, -5.037, 9.677], [-5.791, -7.577, 9.695], [-6.791, -10.052, 9.698], [-4.217, -2.52, 9.76], [-5.851, -5.042, 9.766], [-1.169, -2.582, 11.63], [-3.866, -5.01, 11.633], [-2.796, -10.0, 11.686], [-4.76, -7.655, 11.684], [-2.79, -0.066, 11.743], [-2.247, -7.519, 11.741], [-3.662, -2.431, 11.854], [-1.374, -5.155, 11.857], [-1.899, -1.276, 13.942], [-3.137, -6.31, 13.941], [-6.293, -8.829, 13.959], [-5.04, -3.789, 14.028], [-2.521, -3.793, 13.824], [-3.775, -8.829, 13.876], [-4.448, -1.255, 13.928], [-5.622, -6.331, 13.928], [-1.595, -5.06, 16.098], [-4.101, -5.042, 16.075], [-3.446, -2.523, 16.098], [-0.939, -2.541, 16.078], [-2.839, -10.084, 16.083], [-5.353, -10.087, 16.076], [-4.716, -7.572, 16.083], [-2.201, -7.569, 16.075], [-5.037, -3.791, 18.228], [-2.519, -3.792, 18.219], [-1.89, -1.274, 18.222], [-4.407, -1.274, 18.224], [-6.297, -8.827, 18.215], [-3.779, -8.828, 18.226], [-3.151, -6.308, 18.221], [-5.668, -6.31, 18.221], [-3.456, -2.535, 20.362], [-0.942, -2.534, 20.371], [-2.855, -10.094, 20.346], [-5.362, -10.078, 20.371], [-4.709, -7.56, 20.345], [-2.202, -7.575, 20.363], [-1.583, -5.047, 20.359], [-4.096, -5.052, 20.368]]}, "structure_relaxed_in_r2scan": {"lattice_angstrom": [[-5.035, 0.0, 0.0], [-2.518, -10.071, 0.0], [-1.253, -1.265, 35.641]], "species": ["Ga", "Ga", "Ga", "Ga", "Ir", "Ir", "Ir", "Ir", "Ir", "Ir", "Ga", "Ga", "Ir", "Ir", "Ga", "Ga", "C", "C", "C", "C", "C", "C", "C", "C", "C", "C", "C", "C", "C", "C", "C", "C", "C", "C", "C", "C", "C", "C", "C", "C", "C", "C", "C", "C", "C", "C", "C", "C", "C", "C", "C", "C", "C", "C", "C", "C", "C", "C", "C", "C", "C", "C", "C", "C", "C", "C", "C", "C", "C", "C", "C", "C", "C", "C", "C", "C", "C", "C", "C", "C", "C", "C", "C", "C", "C", "C", "C", "C", "C", "C", "C", "C", "C", "C", "C", "C", "C", "C", "C", "C", "C", "C", "C", "C", "C", "C", "C", "C", "C", "C", "C", "C", "C", "C", "C", "C", "C", "C", "C", "C", "C", "C", "C", "C", "C", "C", "C", "C", "C", "C", "C", "C", "C", "C", "C", "C", "C", "C", "C", "C", "C", "C", "C", "C", "C", "C", "C", "C", "C", "C", "C", "C", "C", "C", "C", "C", "C", "C", "C", "C", "C", "C", "C", "C", "C", "C", "C", "C", "C", "C", "C", "C", "C", "C", "C", "C", "C", "C", "C", "C", "C", "C", "C", "C", "C", "C", "C", "C", "C", "C", "C", "C", "Ga", "Ga", "Ir", "Ir", "Ga", "Ga", "Ir", "Ir", "Ir", "Ir", "Ir", "Ir", "Ga", "Ga", "Ga", "Ga", "Ir", "Ga", "Ir", "Ga", "Ir", "Ga", "Ir", "Ga", "Ir", "Ga", "Ir", "Ga", "Ir", "Ga", "Ir", "Ga", "Ir", "Ga", "Ir", "Ga", "Ir", "Ga", "Ir", "Ga"], "cartesian_positions_angstrom": [[-3.112, -0.023, -13.045], [-4.451, -5.012, -13.045], [-1.263, -2.519, -12.99], [-2.525, -7.554, -12.938], [-5.044, -7.55, -13.185], [-3.78, -2.52, -13.1], [-1.904, -5.042, -13.097], [-3.141, -10.065, -13.096], [-6.413, -8.896, -10.988], [-3.666, -6.215, -10.988], [-2.796, -3.84, -10.804], [-4.767, -1.198, -10.807], [-5.318, -3.709, -10.832], [-2.244, -1.328, -10.83], [-6.211, -6.316, -10.718], [-3.87, -8.793, -10.717], [-5.856, -8.81, -8.871], [-4.225, -6.299, -8.868], [-4.277, -3.754, -8.809], [-3.267, -1.274, -8.806], [-5.853, -6.295, -8.793], [-1.733, -1.262, -8.786], [-5.812, -3.78, -8.787], [-4.227, -8.814, -8.788], [-6.213, -10.063, -8.049], [-3.862, -5.042, -8.055], [-3.774, -2.514, -8.043], [-6.218, -7.555, -8.037], [-6.209, -5.048, -8.019], [-3.86, -7.554, -8.033], [-3.866, -10.062, -8.016], [-1.26, -2.524, -8.032], [-2.52, -10.06, -7.213], [-2.52, -7.558, -7.216], [-2.52, -5.049, -7.216], [-5.037, -2.43, -7.12], [-2.515, -2.611, -7.118], [-5.045, -10.073, -7.033], [-5.029, -5.035, -7.037], [-5.041, -7.557, -7.039], [-2.523, -6.303, -6.291], [-2.519, -8.808, -6.286], [-5.034, -1.223, -6.245], [-2.517, -3.818, -6.245], [-2.528, -1.284, -6.218], [-5.033, -3.756, -6.216], [-5.034, -6.296, -6.182], [-5.041, -8.814, -6.178], [-1.261, -1.259, -5.346], [-6.309, -8.814, -5.339], [-3.769, -8.814, -5.34], [-3.766, -6.292, -5.338], [-3.781, -1.263, -5.338], [-6.308, -6.294, -5.343], [-1.261, -3.778, -5.337], [-3.773, -3.777, -5.34], [-1.254, -0.003, -4.453], [-3.764, -7.553, -4.452], [-1.258, -2.516, -4.451], [-3.777, -2.521, -4.447], [-6.3, -10.075, -4.451], [-6.307, -7.554, -4.453], [-1.263, -5.038, -4.45], [-3.772, -5.033, -4.448], [-5.036, -10.071, -3.561], [-5.036, -7.553, -3.561], [-5.036, -5.036, -3.561], [-2.518, -10.071, -3.561], [-2.518, -7.553, -3.561], [-2.518, -5.036, -3.561], [-2.518, -2.518, -3.561], [-5.036, -2.518, -3.561], [-5.036, -8.812, -2.67], [-5.036, -6.294, -2.67], [-5.036, -3.777, -2.67], [-2.518, -8.812, -2.67], [-2.518, -6.294, -2.67], [-2.518, -3.777, -2.67], [-2.518, -1.259, -2.67], [-5.036, -1.259, -2.67], [-1.259, -1.259, -1.78], [-3.777, -8.812, -1.78], [-3.777, -6.294, -1.78], [-3.777, -1.259, -1.78], [-6.294, -8.812, -1.78], [-6.294, -6.294, -1.78], [-1.259, -3.777, -1.78], [-3.777, -3.777, -1.78], [-3.777, -10.071, -0.89], [-3.777, -7.553, -0.89], [-3.777, -5.036, -0.89], [-3.777, 0.0, -0.89], [-6.294, -7.553, -0.89], [-6.294, -5.036, -0.89], [-1.259, -2.518, -0.89], [-3.777, -2.518, -0.89], [-5.036, -2.518, 0.0], [-2.518, -10.071, 0.0], [-2.518, -7.553, 0.0], [-2.518, -2.518, 0.0], [-5.036, -10.071, 0.0], [-5.036, -7.553, 0.0], [-5.036, -5.036, 0.0], [-2.518, -5.036, 0.0], [-5.036, -1.259, 0.89], [-2.518, -8.812, 0.89], [-2.518, -6.294, 0.89], [-2.518, -1.259, 0.89], [-5.036, -8.812, 0.89], [-5.036, -6.294, 0.89], [-5.036, -3.777, 0.89], [-2.518, -3.777, 0.89], [-3.777, -3.777, 1.78], [-3.777, -1.259, 1.78], [-6.294, -8.812, 1.78], [-1.259, -3.777, 1.78], [-1.259, -1.259, 1.78], [-3.777, -8.812, 1.78], [-3.777, -6.294, 1.78], [-6.294, -6.294, 1.78], [-3.777, -2.518, 2.67], [-6.294, -10.071, 2.67], [-6.294, -7.553, 2.67], [-1.259, -2.518, 2.67], [-3.777, -10.071, 2.67], [-3.777, -7.553, 2.67], [-3.777, -5.036, 2.67], [-1.259, -5.036, 2.67], [-2.518, -5.036, 3.561], [-2.518, -2.518, 3.561], [-5.036, -10.071, 3.561], [-5.036, -5.036, 3.561], [-5.036, -2.518, 3.561], [-2.518, -10.071, 3.561], [-2.518, -7.553, 3.561], [-5.036, -7.553, 3.561], [-2.515, -3.776, 4.446], [-2.52, -6.298, 4.448], [-2.518, -1.256, 4.448], [-5.034, -1.263, 4.452], [-5.035, -8.809, 4.45], [-5.035, -3.776, 4.457], [-2.521, -8.815, 4.45], [-5.037, -6.29, 4.454], [-1.272, -3.772, 5.343], [-3.77, -1.261, 5.339], [-3.76, -3.773, 5.34], [-1.264, -1.26, 5.339], [-6.304, -6.292, 5.341], [-6.296, -8.812, 5.334], [-3.772, -6.291, 5.342], [-3.778, -8.815, 5.342], [-3.77, 0.0, 6.223], [-6.312, -5.03, 6.23], [-3.767, -5.032, 6.232], [-3.777, -10.075, 6.232], [-1.274, -2.514, 6.236], [-3.763, -2.518, 6.234], [-6.299, -7.554, 6.226], [-3.778, -7.551, 6.23], [-5.042, -5.036, 7.069], [-5.034, -2.515, 7.072], [-2.508, -10.044, 7.102], [-5.043, -7.578, 7.107], [-2.519, -0.037, 7.134], [-2.518, -7.512, 7.134], [-2.519, -5.032, 7.181], [-2.522, -2.524, 7.187], [-5.026, -1.252, 7.923], [-5.036, -3.776, 7.928], [-5.045, -6.296, 7.925], [-2.52, -8.72, 8.008], [-5.039, -8.904, 8.012], [-2.519, -6.284, 8.11], [-2.509, -1.265, 8.109], [-2.52, -3.781, 8.111], [-3.778, -8.811, 8.916], [-1.165, -1.268, 8.912], [-3.867, -6.284, 8.91], [-6.299, -8.812, 8.934], [-1.179, -3.778, 8.923], [-3.86, -3.769, 8.926], [-3.856, -1.263, 8.937], [-6.211, -6.286, 8.943], [-3.302, -10.065, 9.676], [-4.255, -7.556, 9.674], [-0.815, -2.52, 9.68], [-4.219, -5.032, 9.678], [-5.789, -7.572, 9.694], [-6.803, -10.053, 9.694], [-4.223, -2.513, 9.757], [-5.846, -5.031, 9.757], [-1.174, -2.541, 11.606], [-3.866, -5.016, 11.606], [-2.8, -10.004, 11.72], [-4.759, -7.625, 11.718], [-2.795, -0.064, 11.691], [-2.246, -7.494, 11.693], [-3.664, -2.437, 11.876], [-1.374, -5.121, 11.875], [-1.901, -1.268, 13.983], [-3.136, -6.294, 13.982], [-6.296, -8.816, 13.987], [-5.036, -3.782, 14.071], [-2.519, -3.78, 13.826], [-3.778, -8.816, 13.878], [-4.448, -1.239, 13.934], [-5.625, -6.322, 13.932], [-1.588, -5.046, 16.146], [-4.094, -5.037, 16.106], [-3.447, -2.52, 16.145], [-0.941, -2.527, 16.106], [-2.835, -10.081, 16.118], [-5.35, -10.074, 16.096], [-4.719, -7.554, 16.118], [-2.204, -7.561, 16.097], [-5.035, -3.783, 18.275], [-2.517, -3.782, 18.267], [-1.888, -1.265, 18.264], [-4.405, -1.265, 18.264], [-6.294, -8.819, 18.252], [-3.776, -8.818, 18.262], [-3.147, -6.3, 18.264], [-5.665, -6.301, 18.264], [-3.458, -2.52, 20.41], [-0.944, -2.526, 20.432], [-2.847, -10.082, 20.382], [-5.353, -10.073, 20.423], [-4.706, -7.556, 20.382], [-2.2, -7.563, 20.421], [-1.575, -5.046, 20.409], [-4.09, -5.04, 20.432]]}}], "run_times": ["structure search with the learned potential PET-MAD, 4 runs (129 to 232 atoms): 828 to 1,353 s each on 16 vCPUs (AMD EPYC).", "r²SCAN relaxation in our DFT code, 2 runs (174 to 232 atoms): 398 to 724 s each on 16 vCPUs (AMD EPYC).", "r²SCAN single point in our DFT code (174 atoms): 442 s on 16 vCPUs (Intel Xeon).", "r²SCAN single point in our DFT code (232 atoms): 272 s on 16 vCPUs (AMD EPYC)."]}